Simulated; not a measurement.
{"fragment": "CHOH", "formula": "CH2O", "covered_by": "O*, 12 in the cell, or 8.9 a nm²", "face": "Ru(10-15)", "about": "Part of a network of reactions for the thermal atomic layer deposition of Ru on itself. The slab was cut from the crystal at rev-vdW-DF2's lattice (a = 2.711, c = 4.276 Å), and is 7.2 Å thick, with its lowest 50% of atoms held. It has narrow (0001) terraces, between steps of both close-packed sorts. In rev-vdW-DF2's tests of this slab with Cl, CO and an adatom, a finer k-mesh than the energies' moved an energy of adsorption by up to 0.01 eV (0.6%), a wider cell (where the site was the same) by 0.01 eV (0.6%), and more held layers by 0.13 eV (7.0%), where the percentages are of those energies' mean size.", "method": "Plane-wave PAW DFT in our DFT code. rev-vdW-DF2 made the structures and vibrations, from starts that learned potentials proposed, and r²SCAN+rVV10, optB88-vdW and RPBE are single points on those structures. optB88-vdW is close kin to rev-vdW-DF2, so their agreement shows little. RPBE has no dispersion, so it binds large fragments too weakly, to the slab and to each other. A star marks what is adsorbed. Energies are electronic, with no zero-point energy unless they say so. PET-MAD ran with D3 dispersion. The slab is Ru80, with its lowest 40 atoms held, in a cell of 1.35 nm² by 22.5 Å, with a dipole correction. Its k-mesh is 2×2 shifted for structures and 3×3 for energies, which are extrapolated from a Gaussian smearing of 0.2 eV. Each energy had a search for lower electronic states. rev-vdW-DF2's also tested for a magnet, and the other methods have spin only where it found one. In a bond or a structure the slab's atoms are marked (s) and the layer's (l), and z is from the slab's highest atom under the layer alone. Atoms count as bonded within 1.22 times the sum of their covalent radii plus 0.1 Å, and hollows of different stacking aren't told apart. Wavenumbers are with the slab held still, so by the reduced mass the stretch of a bond to one of its atoms is too low, by up to about half where that atom is much the lighter. The layer is held still too, so the stretch of a heavy atom's bond to one of its light atoms can be several times too low. The layer's copies are spectators, and whatever the equation names is added to them. Every structure has that same count, which stay whole on the slab but are arranged anew, and its energy is taken against the layer alone, as its own search arranged it, which needn't be the lowest way. What is added can squeeze the spectators into the rest of a small cell, which can cost more than on a wide face at this coverage. Only a metal atom that is added, bare or in a complex, may bond to spectators, and not if one of its ligands is their like. Any other bond to one counts as another species, and so as another step. Whether such a layer would form, or last at a process's temperature, isn't tested here.", "the_layer_alone_in_rev-vdW-DF2": {"copies_by_their_bonds": {"O to 3 Ru": 8, "O to 2 Ru": 4}}, "known_errors": ["Against 9 binding energies of H, O and small molecules on Ru, Rh and Ir, derived from measurements, the mean absolute error was 0.33 eV (29% of the mean size) in rev-vdW-DF2, 0.49 (43%) in r²SCAN+rVV10, 0.33 (29%) in optB88-vdW and 0.29 (25%) in RPBE. In rev-vdW-DF2, all of them were too strong. RPBE's error is mostly that of NH₃ and two alkanes, which it binds too weakly or not at all. In rev-vdW-DF2, 7 differences between them of over 0.2 eV (0.61 on average) were 25% off, and 100% had the right sign. So rev-vdW-DF2 missed our pass mark (0.2 eV and 25%, with differences under 50% off and 85% right in sign). Trends between faces are barely tested. No measured case had a halogen, a precursor or a large ligand, or was on Mo or a compound.", "That check is of clean faces. Among spectators only two values were checked, water's binding among O on Ru and CO's barrier to burning among O on Rh (with 0.44 of a layer, against the measured 0.5), and the mean absolute error was 0.18 eV (20% of the mean size) in rev-vdW-DF2, 0.33 (37%) in r²SCAN+rVV10, 0.18 (21%) in optB88-vdW and 0.27 (30%) in RPBE. These are too few for a pass.", "A lower arrangement may exist. A fragment that is no step's reactant has seldom had such a start.", "Of 161 random states and tops on covered faces, a search twice as long from another seed found one lower by over 0.1 eV for 29 (18%), by 1.12 eV at most, and only a higher one for 25. It found one for 1 of the 2 that had none.", "In 14 random cases with no spin in the narrower cells, VASP's r²SCAN+rVV10 gave the saddles' heights over their two ends within 0.008 eV of this program's on average (1.0% of their mean size), and 0.04 eV at worst."], "search": "The learned potential PET-MAD relaxed 64 starts, and then 32 changes to the lowest. Some were set aside, as it bonded to a spectator (11 starts). Another learned potential relaxed the lowest again. DFT relaxed 4 of the proposed structures.", "reaction": "CH4(g) + H2O(g) → CHOH* + 2 H2(g)", "its_energy_eV": {"covered": {"rev-vdW-DF2": 1.32, "r²SCAN+rVV10": 1.4, "optB88-vdW": 1.26, "RPBE": 2.1, "range": "0.84 eV, 55% of their mean size (0.14 eV without RPBE)", "signs": "agree"}, "clean": {"rev-vdW-DF2": 0.85, "r²SCAN+rVV10": 0.91, "optB88-vdW": 0.85, "RPBE": 1.5}}, "rise_from_the_clean_face_eV": {"rev-vdW-DF2": 0.46, "r²SCAN+rVV10": 0.49, "optB88-vdW": 0.41, "RPBE": 0.6, "range": "0.19 eV, 39% of their mean size (0.08 eV without RPBE)", "signs": "agree"}, "in_rev-vdW-DF2": {"bonded": "C to 1 Ru", "bonded_on_the_clean_face": "C to 2 Ru", "bonds_to_the_slab_Å": {"C1–Ru(s)": [1.96]}, "own_bonds_Å": {"C1–H2": 1.1, "C1–O3": 1.28, "O3–H4": 1.03}, "bader_charge_e": 0.24, "bader_charges_e": {"C1": 0.6, "H2": 0.1, "O3": -1.09, "H4": 0.63}, "work_function_eV": {"the_layer_alone": 6.38, "with_it": 6.1}, "wavenumbers_cm-1": "101 203 226 330 555 784 1060 1229 1384 1426 2598 2954", "to_the_nearest_spectators_Å": ["H4–O(l) 1.53", "C1–O(l) 2.64", "C1–O(l) 2.86"], "structure_Å": "C1 0.00 0.00 1.66; H2 0.40 0.68 2.43; O3 -0.99 -0.69 2.09; H4 -1.36 -1.27 1.32; Ru(s) 0.96 -0.11 -0.05; O(l) -1.74 -1.78 -0.07; O(l) 2.03 1.41 0.72; O(l) -2.03 0.93 -0.13"}, "run_times": ["a search for a fragment's layers with the learned potential PET-MAD (112 atoms): 3,385 s on 16 vCPUs (AMD EPYC).", "anneals by molecular dynamics, and relaxations with a learned potential, and not DFT (92 atoms): 122 s on one shared H100.", "relaxations with a learned potential, and not DFT, 2 runs (92 to 96 atoms): 1 to 2 s each on one shared H100.", "rev-vdW-DF2 relaxation of a slab in our DFT code, 8 runs (92 to 96 atoms): 61 to 607 s each on 16 vCPUs (AMD EPYC, Intel Xeon).", "rev-vdW-DF2 single point on a slab in our DFT code, with a search for lower electronic states, 3 runs (92 to 96 atoms): 49 to 632 s each on 16 vCPUs (AMD EPYC, Intel Xeon).", "a search for a fragment's poses with the learned potential PET-MAD (84 atoms): 149 s on 16 vCPUs (AMD EPYC).", "a search for a fragment's poses among spectators with the learned potential PET-MAD (96 atoms): 410 s on 16 vCPUs (Intel Xeon).", "r²SCAN+rVV10 single point on a slab in our DFT code, with a search for lower electronic states, 2 runs (92 to 96 atoms): 301 to 338 s each on 16 vCPUs (AMD EPYC, Intel Xeon).", "optB88-vdW single point on a slab in our DFT code, with a search for lower electronic states, 2 runs (92 to 96 atoms): 114 to 134 s each on 16 vCPUs (AMD EPYC, Intel Xeon).", "RPBE single point on a slab in our DFT code, with a search for lower electronic states, 2 runs (92 to 96 atoms): 83 to 146 s each on 16 vCPUs (AMD EPYC, Intel Xeon).", "rev-vdW-DF2 force constants of an adsorbate by finite differences in our DFT code (96 atoms): 487 s on 16 vCPUs (AMD EPYC)."]}